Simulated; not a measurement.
{"formula": "Cr2Ni5Ir2", "space_group": "P-1", "property": "magnetic ground state among collinear orders", "method": {"name": "r²SCAN", "program": "dft", "known_error": "On metals of V to Ni other than oxides and halides in our tests, it told rightly whether a magnet has a net moment or is an antiferromagnet in 82 of 96, made strong magnets' net moments 14% too large on average, and gave moments to 13 of 22 that have no magnetic order. Its competing phases and elements may have used any of our builds. Put on one zero, their energies agreed within 0.13 meV per atom in nine of ten, but about one magnetic run in fifty ended in another state."}, "notes": ["The moments are spins alone, and a site's is that within a sphere whose radius is about 0.4 of its atom's shortest bond.", "A label such as Ni1 counts that element's sites, in the structure's order.", "The values with spin–orbit coupling rest on a further run, with no atom moved and the spins started along c. All the others leave it out.", "r²SCAN puts the magnetic metals Cr, Fe and Co too low in energy beside many of their compounds, so one that has been made can seem unstable, most of all where that element is among its competing phases.", "Plain r²SCAN's moments in the antiferromagnetic metals that we tested were about right where the measured ones are large, but 1 to 2 μB too high where those are about 2 μB or less. Plain r²SCAN also gives moments, small or large, to many metals that have no magnetic order."], "caution": "Some of these results are doubtful; see the notes after them.", "values": {"magnetic_order": "antiferromagnetic", "kind_of_order_is_decided_in_this_method": true, "net_moment_μB_per_formula_unit": 0.0, "site_moments_μB": {"Cr": [2.45, -2.45], "Ni1": [0.18, -0.18], "Ni2": [0.31, -0.31], "Ni3": [0.31, -0.31], "Ir": [0.43, -0.43]}, "with_spin_orbit": {"sizes_of_spin_moments_μB": {"Cr": 2.45, "Ni": {"from": 0.14, "to": 0.29}, "Ir": 0.41}}, "without_it_on_the_same_k_points": {"sizes_of_spin_moments_μB": {"Cr": 2.45, "Ni": {"from": 0.16, "to": 0.31}, "Ir": 0.43}}, "list_of_orders": [{"order": "the ground state's order (spins opposed in all of the Cr–Cr pairs at 2.72 Å, none at 3.54 Å, half at 4.36 Å, all at 4.42 Å and 1/3 at 4.45 Å)", "energy_meV_per_magnetic_atom": -84}, {"order": "spins opposed in all of the Cr–Cr pairs at 2.72 Å, all at 3.54 Å, half at 4.36 Å, all at 4.42 Å and 1/3 at 4.45 Å", "energy_meV_per_magnetic_atom": -65}, {"order": "spins opposed in all of the Cr–Cr pairs at 2.72 Å, all at 3.54 Å, none at 4.36 Å, all at 4.42 Å and 2/3 at 4.45 Å", "energy_meV_per_magnetic_atom": -64}, {"order": "spins opposed in all of the Cr–Cr pairs at 2.72 Å, none at 3.54 Å, all at 4.36 Å, all at 4.42 Å and 2/3 at 4.45 Å", "energy_meV_per_magnetic_atom": -57}, {"order": "parallel spins on Cr with Ni2 and Ni3 opposed", "energy_meV_per_magnetic_atom": 0}]}, "structure": {"cell": {"a": 4.419, "b": 4.447, "c": 5.726, "alpha": 82.79, "beta": 75.22, "gamma": 80.52}, "sites": [["Cr", "2i", 0.4412, 0.887, 0.2265], ["Ni", "1a", 0, 0, 0], ["Ni", "2i", 0.1071, 0.2265, 0.5522], ["Ni", "2i", 0.214, 0.4443, 0.1113], ["Ir", "2i", 0.3282, 0.672, 0.678]], "relaxed_in": "r²SCAN", "starting_structure": "a calculated one from the Alexandria database"}, "ground_state": {"method": "r²SCAN", "program": "dft", "energy_above_hull_meV_per_atom": 93}, "notes_on_the_results": {"notes": ["By their coarse meshes of k-points, the list's energies can be several meV off.", "Spins are opposed in all of the Cr–Cr pairs at 2.61 Å and in none at 3.59 Å. The spins form (1 0 −1) layers 1.3 to 1.7 Å apart, two up and two down.", "This is the lowest state found from 18 collinear starts. The list's distances and energies, per Cr, are from rougher runs with fewer k-points, on the structure relaxed from parallel spins. With the two compared states relaxed and with the full k-points, this state lies 97 meV per Cr below the state whose large Cr spins are parallel. The list leaves out further states, from −27 up."]}}